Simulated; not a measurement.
{"series": "Mo on the Si site of amorphous SiO₂ in a stack of amorphous SiO₂ on monolayer MoS₂, by its depth at interface 2, monolayer MoS₂ over amorphous SiO₂", "what_changes": "its depth, and with it the local bonds and strain, and the potential of any built-in field, which in a glass is an accident of this small cell", "about": "These values are gathered from the members' own records, and the series may have further members that aren't given here. A pair of members is compared in the methods that have both. The methods disagree on it if two put it in opposite orders, each by more than any stated margin, and it's otherwise too close to tell if one is within that margin. Signs are counted likewise. A percentage is null where the mean size is within the margin. Agreement between methods doesn't show that they're right.", "quantities": [{"quantity": "the level +1/0, in eV over the valence edge of monolayer MoS₂", "methods_and_checks": ["Plane-wave PAW DFT, with waves that fade out about a cutoff of 510 eV and end at 561, the one k-point (¼, ¼, ¼) and 0.01 eV of Gaussian smearing. The meta-GGA r²SCAN and the screened hybrid HSE06 each relaxed all the atoms, at a fixed lattice. In this stack r²SCAN has rVV10 and HSE06 has D3(BJ), and the others have no dispersion. In the model that corrects for periodic images, the sheet has its bulk crystal's permittivities over one layer's spacing, and a further 0.6 Å of vacuum, with smoothed edges, parts it from the insulator on each side. That width was fitted to the far atoms' potentials in 58 charged states of such stacks with glasses, and in five with h-BN. Each cell is a periodic stack of 200 to 350 atoms or so, and a charge's images are corrected for in a model of layered dielectrics. Each charge has the lowest form that a search found near that site with the charge kept at the defect. Where a level lies outside the stack's gap, one of its charges is only metastable, and may lie several eV over a form that gives its carrier to the bands. A layer's band edges are calculated apart, in the same functional on a k-mesh, and lined up by the potential at its inner atoms. They are the bulk material's, and lack a thin layer's confinement, though a monolayer's are those of the lone sheet. A crystal's have r²SCAN's shift from spin–orbit coupling, which nothing else has, and a glass's lie in the tails of its bands. Against 10 measured levels of dangling bonds at Si and SiC under SiO₂, HSE06 was 0.58 eV off on average (28% of the gap). That failed our check, as it did no better between like cases than predicting no change. On Si its +1/0 levels were on average 0.31 eV too low (28%), and its 0/−1 levels 0.13 eV too high (12%). On SiC those of a C adatom over a second-layer C, which may not be the measured centre, were 2.01 eV too high (62%). Against 46 measured levels of main-group defects in bulk crystals, placed in the middle of such stacks' channels, HSE06 gave a value for 43, and was 0.13 eV off on average (7% of the gap). That missed our marks, but beat predicting no change between like cases. Against 24 measured levels of transition metals placed likewise, HSE06 was 0.18 eV off on average (13% of the gap). That passed our check. Against 9 measured levels in insulators, which are less surely assigned, HSE06 gave a value for 7, and was 0.54 eV off on average (8% of the insulator's calculated gap), mostly too low. That missed our marks, but beat predicting no change between like cases. Against 36 measured valence offsets at insulators, HSE06 was 0.73 eV off on average (36% of their size), mostly too low. That missed our marks, but beat predicting no change between like cases. HSE06's isotropic hyperfine couplings were a median of 22% from 9 measured ones. That missed our marks, but beat predicting no change between like cases."], "members": [{"member": "6.9 Å into the amorphous SiO₂ from interface 2, monolayer MoS₂ over amorphous SiO₂ (at Si66, which was bonded to four O)", "note": "In HSE06 these atoms have left their sites in the clean stack, by up to 2.5 Å: in charge −1, O122. The energies and levels of such a charge include that rearrangement.", "HSE06": 0.53, "HISS": 0.34, "TASK": 0.38, "r²SCAN": 0.48}, {"member": "5.3 Å into the amorphous SiO₂ from interface 2, monolayer MoS₂ over amorphous SiO₂ (at Si88, which was bonded to four O)", "HSE06": 0.7, "HISS": 0.49, "TASK": 0.59, "r²SCAN": 0.53}, {"member": "4.2 Å into the amorphous SiO₂ from interface 2, monolayer MoS₂ over amorphous SiO₂ (at Si79, which was bonded to four O)", "HSE06": 0.54, "HISS": 0.33, "TASK": 0.44, "r²SCAN": 0.5}, {"member": "3.1 Å into the amorphous SiO₂ from interface 2, monolayer MoS₂ over amorphous SiO₂ (at Si58, which was bonded to four O)", "note": "In HSE06's charge 0 and −1 the whole sheet has slid along the film, as only so small a cell allows. That is in its energy. In HSE06's charge −1 one of the stack's own H atoms has left its bond (O133–H182), which makes another defect. Its energy and levels include that reaction. In HSE06's charge −1 the atoms that have moved or rebonded reach nearly or right across the cell, so that form may need its own periodic images. ", "HSE06": 0.4, "HISS": 0.18, "TASK": 0.26, "r²SCAN": 0.35}], "agreement": {"margin": 0.05, "HISS against HSE06": {"on_each_member's_sign": {"agree": 4, "disagree": 0}, "on_each_pair's_order": {"agree": 5, "disagree": 0, "too_close_to_tell": 1}, "mean_difference": -0.208, "mean_absolute_difference_as_percent_of_the_mean_size": 38.2, "mean_absolute_difference_in_changes_between_members_as_percent_of_their_mean_size": 9.9}, "TASK against HSE06": {"on_each_member's_sign": {"agree": 4, "disagree": 0}, "on_each_pair's_order": {"agree": 5, "disagree": 0, "too_close_to_tell": 1}, "mean_difference": -0.125, "mean_absolute_difference_as_percent_of_the_mean_size": 23.0, "mean_absolute_difference_in_changes_between_members_as_percent_of_their_mean_size": 19.8}, "r²SCAN against HSE06": {"on_each_member's_sign": {"agree": 4, "disagree": 0}, "on_each_pair's_order": {"agree": 3, "disagree": 0, "too_close_to_tell": 3}, "mean_difference": -0.0775, "mean_absolute_difference_as_percent_of_the_mean_size": 14.3, "mean_absolute_difference_in_changes_between_members_as_percent_of_their_mean_size": 42.9}}}, {"quantity": "the level 0/−1, in eV over the valence edge of monolayer MoS₂", "methods_and_checks": ["Plane-wave PAW DFT, with waves that fade out about a cutoff of 510 eV and end at 561, the one k-point (¼, ¼, ¼) and 0.01 eV of Gaussian smearing. The meta-GGA r²SCAN and the screened hybrid HSE06 each relaxed all the atoms, at a fixed lattice. In this stack r²SCAN has rVV10 and HSE06 has D3(BJ), and the others have no dispersion. In the model that corrects for periodic images, the sheet has its bulk crystal's permittivities over one layer's spacing, and a further 0.6 Å of vacuum, with smoothed edges, parts it from the insulator on each side. That width was fitted to the far atoms' potentials in 58 charged states of such stacks with glasses, and in five with h-BN. Each cell is a periodic stack of 200 to 350 atoms or so, and a charge's images are corrected for in a model of layered dielectrics. Each charge has the lowest form that a search found near that site with the charge kept at the defect. Where a level lies outside the stack's gap, one of its charges is only metastable, and may lie several eV over a form that gives its carrier to the bands. A layer's band edges are calculated apart, in the same functional on a k-mesh, and lined up by the potential at its inner atoms. They are the bulk material's, and lack a thin layer's confinement, though a monolayer's are those of the lone sheet. A crystal's have r²SCAN's shift from spin–orbit coupling, which nothing else has, and a glass's lie in the tails of its bands. Against 10 measured levels of dangling bonds at Si and SiC under SiO₂, HSE06 was 0.58 eV off on average (28% of the gap). That failed our check, as it did no better between like cases than predicting no change. On Si its +1/0 levels were on average 0.31 eV too low (28%), and its 0/−1 levels 0.13 eV too high (12%). On SiC those of a C adatom over a second-layer C, which may not be the measured centre, were 2.01 eV too high (62%). Against 46 measured levels of main-group defects in bulk crystals, placed in the middle of such stacks' channels, HSE06 gave a value for 43, and was 0.13 eV off on average (7% of the gap). That missed our marks, but beat predicting no change between like cases. Against 24 measured levels of transition metals placed likewise, HSE06 was 0.18 eV off on average (13% of the gap). That passed our check. Against 9 measured levels in insulators, which are less surely assigned, HSE06 gave a value for 7, and was 0.54 eV off on average (8% of the insulator's calculated gap), mostly too low. That missed our marks, but beat predicting no change between like cases. Against 36 measured valence offsets at insulators, HSE06 was 0.73 eV off on average (36% of their size), mostly too low. That missed our marks, but beat predicting no change between like cases. HSE06's isotropic hyperfine couplings were a median of 22% from 9 measured ones. That missed our marks, but beat predicting no change between like cases."], "members": [{"member": "6.9 Å into the amorphous SiO₂ from interface 2, monolayer MoS₂ over amorphous SiO₂ (at Si66, which was bonded to four O)", "note": "In HSE06 these atoms have left their sites in the clean stack, by up to 2.5 Å: in charge −1, O122. The energies and levels of such a charge include that rearrangement.", "HSE06": 3.51, "HISS": 4.09, "TASK": 3.4, "r²SCAN": 3.06}, {"member": "3.1 Å into the amorphous SiO₂ from interface 2, monolayer MoS₂ over amorphous SiO₂ (at Si58, which was bonded to four O)", "note": "In HSE06's charge 0 and −1 the whole sheet has slid along the film, as only so small a cell allows. That is in its energy. In HSE06's charge −1 one of the stack's own H atoms has left its bond (O133–H182), which makes another defect. Its energy and levels include that reaction. In HSE06's charge −1 the atoms that have moved or rebonded reach nearly or right across the cell, so that form may need its own periodic images. ", "HSE06": 2.89, "HISS": 3.4, "TASK": 2.61, "r²SCAN": 2.41}], "agreement": {"margin": 0.05, "HISS against HSE06": {"on_each_member's_sign": {"agree": 2, "disagree": 0}, "on_each_pair's_order": {"agree": 1, "disagree": 0}, "mean_difference": 0.545, "mean_absolute_difference_as_percent_of_the_mean_size": 17.0, "mean_absolute_difference_in_changes_between_members_as_percent_of_their_mean_size": 11.3}, "TASK against HSE06": {"on_each_member's_sign": {"agree": 2, "disagree": 0}, "on_each_pair's_order": {"agree": 1, "disagree": 0}, "mean_difference": -0.195, "mean_absolute_difference_as_percent_of_the_mean_size": 6.1, "mean_absolute_difference_in_changes_between_members_as_percent_of_their_mean_size": 27.4}, "r²SCAN against HSE06": {"on_each_member's_sign": {"agree": 2, "disagree": 0}, "on_each_pair's_order": {"agree": 1, "disagree": 0}, "mean_difference": -0.465, "mean_absolute_difference_as_percent_of_the_mean_size": 14.5, "mean_absolute_difference_in_changes_between_members_as_percent_of_their_mean_size": 4.8}}}, {"quantity": "the formation energy of charge +1, in eV, with atoms exchanged with their elements and the Fermi level at the valence edge of monolayer MoS₂", "methods_and_checks": ["Plane-wave PAW DFT, with waves that fade out about a cutoff of 510 eV and end at 561, the one k-point (¼, ¼, ¼) and 0.01 eV of Gaussian smearing. The meta-GGA r²SCAN and the screened hybrid HSE06 each relaxed all the atoms, at a fixed lattice. In this stack r²SCAN has rVV10 and HSE06 has D3(BJ), and the others have no dispersion. In the model that corrects for periodic images, the sheet has its bulk crystal's permittivities over one layer's spacing, and a further 0.6 Å of vacuum, with smoothed edges, parts it from the insulator on each side. That width was fitted to the far atoms' potentials in 58 charged states of such stacks with glasses, and in five with h-BN. Each cell is a periodic stack of 200 to 350 atoms or so, and a charge's images are corrected for in a model of layered dielectrics. Each charge has the lowest form that a search found near that site with the charge kept at the defect. Where a level lies outside the stack's gap, one of its charges is only metastable, and may lie several eV over a form that gives its carrier to the bands. A layer's band edges are calculated apart, in the same functional on a k-mesh, and lined up by the potential at its inner atoms. They are the bulk material's, and lack a thin layer's confinement, though a monolayer's are those of the lone sheet. A crystal's have r²SCAN's shift from spin–orbit coupling, which nothing else has, and a glass's lie in the tails of its bands. Against 10 measured levels of dangling bonds at Si and SiC under SiO₂, HSE06 was 0.58 eV off on average (28% of the gap). That failed our check, as it did no better between like cases than predicting no change. On Si its +1/0 levels were on average 0.31 eV too low (28%), and its 0/−1 levels 0.13 eV too high (12%). On SiC those of a C adatom over a second-layer C, which may not be the measured centre, were 2.01 eV too high (62%). Against 46 measured levels of main-group defects in bulk crystals, placed in the middle of such stacks' channels, HSE06 gave a value for 43, and was 0.13 eV off on average (7% of the gap). That missed our marks, but beat predicting no change between like cases. Against 24 measured levels of transition metals placed likewise, HSE06 was 0.18 eV off on average (13% of the gap). That passed our check. Against 9 measured levels in insulators, which are less surely assigned, HSE06 gave a value for 7, and was 0.54 eV off on average (8% of the insulator's calculated gap), mostly too low. That missed our marks, but beat predicting no change between like cases. Against 36 measured valence offsets at insulators, HSE06 was 0.73 eV off on average (36% of their size), mostly too low. That missed our marks, but beat predicting no change between like cases. HSE06's isotropic hyperfine couplings were a median of 22% from 9 measured ones. That missed our marks, but beat predicting no change between like cases."], "members": [{"member": "6.9 Å into the amorphous SiO₂ from interface 2, monolayer MoS₂ over amorphous SiO₂ (at Si66, which was bonded to four O)", "note": "In HSE06 these atoms have left their sites in the clean stack, by up to 2.5 Å: in charge −1, O122. The energies and levels of such a charge include that rearrangement.", "HSE06": 4.59, "HISS": 4.33, "r²SCAN": 4.41}, {"member": "5.3 Å into the amorphous SiO₂ from interface 2, monolayer MoS₂ over amorphous SiO₂ (at Si88, which was bonded to four O)", "HSE06": 4.73, "HISS": 4.46, "r²SCAN": 4.65}, {"member": "4.2 Å into the amorphous SiO₂ from interface 2, monolayer MoS₂ over amorphous SiO₂ (at Si79, which was bonded to four O)", "HSE06": 4.46, "HISS": 4.17, "r²SCAN": 4.28}, {"member": "3.1 Å into the amorphous SiO₂ from interface 2, monolayer MoS₂ over amorphous SiO₂ (at Si58, which was bonded to four O)", "note": "In HSE06's charge 0 and −1 the whole sheet has slid along the film, as only so small a cell allows. That is in its energy. In HSE06's charge −1 one of the stack's own H atoms has left its bond (O133–H182), which makes another defect. Its energy and levels include that reaction. In HSE06's charge −1 the atoms that have moved or rebonded reach nearly or right across the cell, so that form may need its own periodic images. ", "HSE06": 3.88, "HISS": 3.52, "r²SCAN": 3.69}], "agreement": {"margin": 0.05, "all methods": {"on_each_member's_sign": {"agree": 4, "disagree": 0}, "on_each_pair's_order": {"agree": 6, "disagree": 0}}, "HISS against HSE06": {"on_each_member's_sign": {"agree": 4, "disagree": 0}, "on_each_pair's_order": {"agree": 6, "disagree": 0}, "mean_difference": -0.295, "mean_absolute_difference_as_percent_of_the_mean_size": 6.7, "mean_absolute_difference_in_changes_between_members_as_percent_of_their_mean_size": 11.9}, "r²SCAN against HSE06": {"on_each_member's_sign": {"agree": 4, "disagree": 0}, "on_each_pair's_order": {"agree": 6, "disagree": 0}, "mean_difference": -0.157, "mean_absolute_difference_as_percent_of_the_mean_size": 3.6, "mean_absolute_difference_in_changes_between_members_as_percent_of_their_mean_size": 12.3}}}, {"quantity": "the formation energy of charge 0, in eV, with atoms exchanged with their elements", "methods_and_checks": ["Plane-wave PAW DFT, with waves that fade out about a cutoff of 510 eV and end at 561, the one k-point (¼, ¼, ¼) and 0.01 eV of Gaussian smearing. The meta-GGA r²SCAN and the screened hybrid HSE06 each relaxed all the atoms, at a fixed lattice. In this stack r²SCAN has rVV10 and HSE06 has D3(BJ), and the others have no dispersion. In the model that corrects for periodic images, the sheet has its bulk crystal's permittivities over one layer's spacing, and a further 0.6 Å of vacuum, with smoothed edges, parts it from the insulator on each side. That width was fitted to the far atoms' potentials in 58 charged states of such stacks with glasses, and in five with h-BN. Each cell is a periodic stack of 200 to 350 atoms or so, and a charge's images are corrected for in a model of layered dielectrics. Each charge has the lowest form that a search found near that site with the charge kept at the defect. Where a level lies outside the stack's gap, one of its charges is only metastable, and may lie several eV over a form that gives its carrier to the bands. A layer's band edges are calculated apart, in the same functional on a k-mesh, and lined up by the potential at its inner atoms. They are the bulk material's, and lack a thin layer's confinement, though a monolayer's are those of the lone sheet. A crystal's have r²SCAN's shift from spin–orbit coupling, which nothing else has, and a glass's lie in the tails of its bands. Against 10 measured levels of dangling bonds at Si and SiC under SiO₂, HSE06 was 0.58 eV off on average (28% of the gap). That failed our check, as it did no better between like cases than predicting no change. On Si its +1/0 levels were on average 0.31 eV too low (28%), and its 0/−1 levels 0.13 eV too high (12%). On SiC those of a C adatom over a second-layer C, which may not be the measured centre, were 2.01 eV too high (62%). Against 46 measured levels of main-group defects in bulk crystals, placed in the middle of such stacks' channels, HSE06 gave a value for 43, and was 0.13 eV off on average (7% of the gap). That missed our marks, but beat predicting no change between like cases. Against 24 measured levels of transition metals placed likewise, HSE06 was 0.18 eV off on average (13% of the gap). That passed our check. Against 9 measured levels in insulators, which are less surely assigned, HSE06 gave a value for 7, and was 0.54 eV off on average (8% of the insulator's calculated gap), mostly too low. That missed our marks, but beat predicting no change between like cases. Against 36 measured valence offsets at insulators, HSE06 was 0.73 eV off on average (36% of their size), mostly too low. That missed our marks, but beat predicting no change between like cases. HSE06's isotropic hyperfine couplings were a median of 22% from 9 measured ones. That missed our marks, but beat predicting no change between like cases."], "members": [{"member": "6.9 Å into the amorphous SiO₂ from interface 2, monolayer MoS₂ over amorphous SiO₂ (at Si66, which was bonded to four O)", "note": "In HSE06 these atoms have left their sites in the clean stack, by up to 2.5 Å: in charge −1, O122. The energies and levels of such a charge include that rearrangement.", "HSE06": 5.12, "HISS": 4.67, "r²SCAN": 4.89}, {"member": "5.3 Å into the amorphous SiO₂ from interface 2, monolayer MoS₂ over amorphous SiO₂ (at Si88, which was bonded to four O)", "HSE06": 5.43, "HISS": 4.95, "r²SCAN": 5.18}, {"member": "4.2 Å into the amorphous SiO₂ from interface 2, monolayer MoS₂ over amorphous SiO₂ (at Si79, which was bonded to four O)", "HSE06": 5.0, "HISS": 4.5, "r²SCAN": 4.78}, {"member": "3.1 Å into the amorphous SiO₂ from interface 2, monolayer MoS₂ over amorphous SiO₂ (at Si58, which was bonded to four O)", "note": "In HSE06's charge 0 and −1 the whole sheet has slid along the film, as only so small a cell allows. That is in its energy. In HSE06's charge −1 one of the stack's own H atoms has left its bond (O133–H182), which makes another defect. Its energy and levels include that reaction. In HSE06's charge −1 the atoms that have moved or rebonded reach nearly or right across the cell, so that form may need its own periodic images. ", "HSE06": 4.28, "HISS": 3.69, "r²SCAN": 4.04}], "agreement": {"margin": 0.05, "all methods": {"on_each_member's_sign": {"agree": 4, "disagree": 0}, "on_each_pair's_order": {"agree": 6, "disagree": 0}}, "HISS against HSE06": {"on_each_member's_sign": {"agree": 4, "disagree": 0}, "on_each_pair's_order": {"agree": 6, "disagree": 0}, "mean_difference": -0.505, "mean_absolute_difference_as_percent_of_the_mean_size": 10.2, "mean_absolute_difference_in_changes_between_members_as_percent_of_their_mean_size": 12.3}, "r²SCAN against HSE06": {"on_each_member's_sign": {"agree": 4, "disagree": 0}, "on_each_pair's_order": {"agree": 6, "disagree": 0}, "mean_difference": -0.235, "mean_absolute_difference_as_percent_of_the_mean_size": 4.7, "mean_absolute_difference_in_changes_between_members_as_percent_of_their_mean_size": 2.8}}}, {"quantity": "the formation energy of charge −1, in eV, with atoms exchanged with their elements and the Fermi level at the valence edge of monolayer MoS₂", "methods_and_checks": ["Plane-wave PAW DFT, with waves that fade out about a cutoff of 510 eV and end at 561, the one k-point (¼, ¼, ¼) and 0.01 eV of Gaussian smearing. The meta-GGA r²SCAN and the screened hybrid HSE06 each relaxed all the atoms, at a fixed lattice. In this stack r²SCAN has rVV10 and HSE06 has D3(BJ), and the others have no dispersion. In the model that corrects for periodic images, the sheet has its bulk crystal's permittivities over one layer's spacing, and a further 0.6 Å of vacuum, with smoothed edges, parts it from the insulator on each side. That width was fitted to the far atoms' potentials in 58 charged states of such stacks with glasses, and in five with h-BN. Each cell is a periodic stack of 200 to 350 atoms or so, and a charge's images are corrected for in a model of layered dielectrics. Each charge has the lowest form that a search found near that site with the charge kept at the defect. Where a level lies outside the stack's gap, one of its charges is only metastable, and may lie several eV over a form that gives its carrier to the bands. A layer's band edges are calculated apart, in the same functional on a k-mesh, and lined up by the potential at its inner atoms. They are the bulk material's, and lack a thin layer's confinement, though a monolayer's are those of the lone sheet. A crystal's have r²SCAN's shift from spin–orbit coupling, which nothing else has, and a glass's lie in the tails of its bands. Against 10 measured levels of dangling bonds at Si and SiC under SiO₂, HSE06 was 0.58 eV off on average (28% of the gap). That failed our check, as it did no better between like cases than predicting no change. On Si its +1/0 levels were on average 0.31 eV too low (28%), and its 0/−1 levels 0.13 eV too high (12%). On SiC those of a C adatom over a second-layer C, which may not be the measured centre, were 2.01 eV too high (62%). Against 46 measured levels of main-group defects in bulk crystals, placed in the middle of such stacks' channels, HSE06 gave a value for 43, and was 0.13 eV off on average (7% of the gap). That missed our marks, but beat predicting no change between like cases. Against 24 measured levels of transition metals placed likewise, HSE06 was 0.18 eV off on average (13% of the gap). That passed our check. Against 9 measured levels in insulators, which are less surely assigned, HSE06 gave a value for 7, and was 0.54 eV off on average (8% of the insulator's calculated gap), mostly too low. That missed our marks, but beat predicting no change between like cases. Against 36 measured valence offsets at insulators, HSE06 was 0.73 eV off on average (36% of their size), mostly too low. That missed our marks, but beat predicting no change between like cases. HSE06's isotropic hyperfine couplings were a median of 22% from 9 measured ones. That missed our marks, but beat predicting no change between like cases."], "members": [{"member": "6.9 Å into the amorphous SiO₂ from interface 2, monolayer MoS₂ over amorphous SiO₂ (at Si66, which was bonded to four O)", "note": "In HSE06 these atoms have left their sites in the clean stack, by up to 2.5 Å: in charge −1, O122. The energies and levels of such a charge include that rearrangement.", "HSE06": 8.63, "HISS": 8.77, "r²SCAN": 7.94}, {"member": "3.1 Å into the amorphous SiO₂ from interface 2, monolayer MoS₂ over amorphous SiO₂ (at Si58, which was bonded to four O)", "note": "In HSE06's charge 0 and −1 the whole sheet has slid along the film, as only so small a cell allows. That is in its energy. In HSE06's charge −1 one of the stack's own H atoms has left its bond (O133–H182), which makes another defect. Its energy and levels include that reaction. In HSE06's charge −1 the atoms that have moved or rebonded reach nearly or right across the cell, so that form may need its own periodic images. ", "HSE06": 7.17, "HISS": 7.09, "r²SCAN": 6.45}], "agreement": {"margin": 0.05, "all methods": {"on_each_member's_sign": {"agree": 2, "disagree": 0}, "on_each_pair's_order": {"agree": 1, "disagree": 0}}, "HISS against HSE06": {"on_each_member's_sign": {"agree": 2, "disagree": 0}, "on_each_pair's_order": {"agree": 1, "disagree": 0}, "mean_difference": 0.03, "mean_absolute_difference_as_percent_of_the_mean_size": 1.4, "mean_absolute_difference_in_changes_between_members_as_percent_of_their_mean_size": 15.1}, "r²SCAN against HSE06": {"on_each_member's_sign": {"agree": 2, "disagree": 0}, "on_each_pair's_order": {"agree": 1, "disagree": 0}, "mean_difference": -0.705, "mean_absolute_difference_as_percent_of_the_mean_size": 8.9, "mean_absolute_difference_in_changes_between_members_as_percent_of_their_mean_size": 2.1}}}]}